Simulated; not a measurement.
{"material": "amorphous Y₂₈Zr₂₇Hf₂₄Al₂₁ oxide", "family": "amorphous high-κ oxides", "design": {"base": "Zr", "second": "Al", "second_percent": 21, "third": "Y", "third_percent": 28, "fourth": "Hf", "fourth_percent": 24, "nitrogen": 0}, "nominal_atomic_percent": {"Al": 7.62, "Hf": 8.71, "O": 63.7, "Y": 10.16, "Zr": 9.8}, "method": "One cell of this glass, which learned potentials quenched from the melt and DFT then relaxed. One cell's values scatter about the glass's. Springs kept the hot anions from pairing. So fast a quench leaves more disorder than a real glass has, and the composition may really crystallise or unmix. VASP then calculated the cells in r²SCAN+rVV10 at one k-point, without spin. A cell counts as relaxed if no force is over 0.15 eV/Å. A learned potential proposes how the ions follow a strain or a field, and directions in which it slides are pinned. That can leave one cell's modulus a fifth too high. The moduli are Voigt's averages, an upper bound. Neighbours are counted within 1.32 times the cation's usual distance to its three nearest anions, and their means are over the cations. The mean bond length averages each kind of bond's median. The formation energy is from the elements' crystals and molecules, whose runs had their own cutoff and k-meshes, with no correction. The electrons' responses are plain r²SCAN's. The spectrum is of independent electrons on a finer mesh, with the empty bands raised by HSE06's shift. Tauc's line is fitted where α is 30,000 to 200,000 per cm, and no gap is given where it ends well below the cells' lowest transitions. The index is at 633 nm, from ε∞ in a finite field, with that spectrum's dispersion.", "check_against_measurements": {"summary": "Against measurements on dense films and bulk glasses of oxides and oxynitrides, this method's mean error, and its root-mean-square error in a change, were: density 1% low and 5% (45 cases); Young's modulus 18% low and 21% (29 cases); index 1% high and 3% (34 cases); dielectric constant κ 3% low and 37% (76 cases); Tauc gap 13% low and 23% (31 cases, and 1 with no value). Over amorphous materials of all sorts, they were 1% high and 2% for 50 bond lengths, and 1% high and 13% for 53 coordination numbers. No formation energy or thermal conductivity was compared.", "properties": {"density": {"bar": "met", "least_change_taken_as_resolved": "12%"}, "Young's modulus": {"bar": "missed, with an error in a change of 21% (23% among films), against a bar of 11% and 64% for predicting no change", "least_change_taken_as_resolved": "26%"}, "refractive index": {"bar": "missed, with an error in a change of 4.1% among films, against a bar of 3.5% and 19% for predicting no change", "least_change_taken_as_resolved": "7%"}, "dielectric constant κ": {"bar": "missed, with an error in a change of 37% (45% among films), against a bar of 15% and 90% for predicting no change", "least_change_taken_as_resolved": "57%"}, "Tauc gap": {"bar": "missed, with an error in a change of 23%, against a bar of 9% and 39% for predicting no change", "least_change_taken_as_resolved": "26%"}, "mean bond length": {"bar": "missed, with an error in a change of 2.7% among films, against a bar of 2% and 22% for predicting no change", "least_change_taken_as_resolved": "4%"}, "mean coordination number": {"bar": "missed, with an error in a change of 13% (15% among films), against a bar of 10% and 69% for predicting no change", "least_change_taken_as_resolved": "17%"}}}, "atoms_in_the_cell": {"Al": 8, "Hf": 9, "O": 65, "Y": 10, "Zr": 10}, "density_g_per_cm3": 6.158, "youngs_modulus_gpa": 116.213, "mean_coordination": 6.243, "mean_bond_length_angstrom": 2.133, "formation_energy_ev_per_atom": -3.658, "bulk_modulus_gpa": 77.144, "shear_modulus_gpa": 46.525, "failures": [], "structure_from_the_learned_potential": {"cubic_cell_side_angstrom": 10.796, "positions_angstrom": {"Al": [[4.454, 9.681, 7.861], [2.27, 5.671, 5.95], [5.064, 9.96, 3.13], [6.966, 5.173, 7.486], [9.806, 1.821, 10.345], [5.31, 2.587, 7.561], [4.87, 0.154, 0.618], [8.709, 1.863, 4.411]], "Hf": [[6.515, 10.581, 5.624], [8.912, 2.991, 7.592], [1.654, 5.383, 10.366], [7.434, 8.065, 7.541], [10.173, 10.698, 6.346], [4.281, 3.405, 10.568], [10.518, 7.066, 1.62], [8.356, 5.333, 4.641], [0.161, 7.456, 4.639]], "O": [[2.207, 5.042, 8.212], [7.741, 4.128, 6.201], [6.064, 3.508, 3.37], [10.358, 5.196, 0.436], [7.192, 9.246, 9.169], [3.776, 8.761, 3.673], [3.896, 6.244, 6.255], [4.377, 6.01, 3.327], [10.48, 2.513, 8.88], [10.552, 3.88, 6.722], [7.053, 1.24, 4.409], [2.928, 9.815, 6.949], [8.77, 7.372, 0.627], [2.088, 3.395, 10.466], [3.244, 8.169, 0.923], [8.765, 3.06, 0.271], [0.892, 7.012, 9.377], [4.638, 0.108, 4.704], [5.533, 9.412, 1.412], [8.221, 9.64, 6.369], [6.988, 2.325, 8.247], [1.162, 7.012, 6.587], [3.807, 5.467, 10.289], [2.15, 3.914, 5.862], [9.035, 7.462, 8.492], [0.482, 9.339, 5.327], [10.031, 5.872, 3.212], [3.784, 7.954, 8.588], [1.055, 8.126, 2.883], [1.662, 6.1, 1.399], [6.964, 6.462, 3.64], [5.603, 8.834, 6.674], [7.968, 4.639, 2.165], [4.895, 10.133, 9.651], [1.808, 6.245, 4.343], [10.619, 9.685, 8.01], [8.826, 1.472, 6.309], [5.83, 1.502, 10.71], [6.093, 4.183, 0.401], [6.958, 6.496, 6.268], [9.417, 3.531, 4.317], [8.869, 1.858, 2.563], [4.857, 2.599, 5.907], [5.441, 4.387, 7.884], [5.588, 0.412, 7.407], [8.737, 0.59, 9.628], [3.944, 2.453, 8.725], [6.24, 6.627, 8.759], [10.241, 0.858, 4.4], [8.421, 4.82, 8.537], [1.036, 1.278, 6.388], [0.028, 9.022, 0.755], [8.22, 9.99, 1.235], [0.113, 1.249, 0.762], [0.777, 3.37, 2.938], [6.488, 9.203, 3.947], [5.217, 0.822, 2.368], [2.617, 1.871, 4.071], [3.191, 0.545, 0.604], [6.359, 6.839, 1.061], [9.51, 6.53, 5.731], [3.97, 3.201, 1.708], [1.874, 9.825, 9.622], [9.339, 8.376, 3.153], [1.551, 10.704, 2.6]], "Y": [[2.045, 2.016, 1.773], [5.124, 8.012, 10.47], [7.992, 5.377, 10.648], [6.973, 2.299, 1.667], [1.787, 2.799, 8.036], [9.341, 9.181, 9.946], [5.338, 7.337, 4.936], [10.076, 10.622, 2.396], [2.379, 10.531, 4.794], [10.402, 5.955, 7.746]], "Zr": [[9.8, 3.783, 2.081], [7.555, 8.374, 2.128], [2.821, 7.123, 2.719], [6.751, 0.501, 9.18], [1.628, 8.68, 8.107], [5.874, 5.197, 2.281], [1.965, 9.697, 0.784], [4.162, 5.95, 8.227], [4.673, 2.169, 4.063], [0.742, 2.873, 4.95]]}}, "structure_relaxed_by_dft": {"cubic_cell_side_angstrom": 10.794, "positions_angstrom": {"Al": [[4.456, 9.673, 7.861], [2.273, 5.676, 5.934], [5.074, 9.966, 3.14], [6.957, 5.183, 7.49], [9.807, 1.817, 10.344], [5.303, 2.575, 7.559], [4.871, 0.151, 0.622], [8.718, 1.856, 4.4]], "Hf": [[6.522, 10.603, 5.627], [8.896, 2.985, 7.591], [1.644, 5.374, 10.363], [7.445, 8.07, 7.523], [10.172, 10.693, 6.347], [4.27, 3.385, 10.584], [10.523, 7.066, 1.617], [8.341, 5.332, 4.637], [0.15, 7.453, 4.639]], "O": [[2.181, 5.04, 8.23], [7.739, 4.129, 6.206], [6.065, 3.511, 3.369], [10.368, 5.197, 0.428], [7.196, 9.24, 9.155], [3.778, 8.777, 3.676], [3.892, 6.246, 6.263], [4.371, 6.027, 3.324], [10.472, 2.529, 8.883], [10.547, 3.867, 6.709], [7.068, 1.229, 4.366], [2.934, 9.8, 6.939], [8.771, 7.369, 0.633], [2.093, 3.388, 10.482], [3.246, 8.197, 0.915], [8.77, 3.06, 0.278], [0.895, 7.022, 9.368], [4.65, 0.118, 4.716], [5.542, 9.411, 1.419], [8.228, 9.635, 6.359], [6.985, 2.32, 8.244], [1.159, 7.002, 6.58], [3.798, 5.462, 10.299], [2.155, 3.921, 5.864], [9.026, 7.436, 8.503], [0.478, 9.336, 5.326], [10.019, 5.876, 3.212], [3.793, 7.947, 8.579], [1.046, 8.131, 2.896], [1.67, 6.141, 1.381], [6.958, 6.476, 3.634], [5.618, 8.845, 6.678], [7.961, 4.646, 2.167], [4.899, 10.128, 9.651], [1.801, 6.24, 4.332], [10.607, 9.654, 7.997], [8.798, 1.462, 6.295], [5.838, 1.497, 10.719], [6.082, 4.175, 0.408], [6.961, 6.492, 6.254], [9.398, 3.533, 4.316], [8.9, 1.862, 2.555], [4.88, 2.604, 5.896], [5.44, 4.376, 7.884], [5.578, 0.422, 7.411], [8.745, 0.589, 9.611], [3.943, 2.451, 8.729], [6.243, 6.609, 8.738], [10.239, 0.849, 4.405], [8.416, 4.811, 8.529], [1.022, 1.273, 6.402], [0.034, 9.006, 0.757], [8.218, 9.99, 1.238], [0.128, 1.204, 0.737], [0.772, 3.383, 2.943], [6.493, 9.207, 3.959], [5.198, 0.823, 2.373], [2.598, 1.87, 4.085], [3.197, 0.569, 0.584], [6.366, 6.834, 1.051], [9.501, 6.522, 5.733], [3.961, 3.194, 1.732], [1.874, 9.839, 9.597], [9.337, 8.376, 3.159], [1.56, 10.701, 2.595]], "Y": [[2.031, 2.014, 1.784], [5.12, 7.999, 10.469], [7.985, 5.381, 10.638], [6.989, 2.293, 1.679], [1.777, 2.79, 8.045], [9.343, 9.166, 9.945], [5.329, 7.345, 4.941], [10.082, 10.595, 2.402], [2.381, 10.522, 4.79], [10.398, 5.94, 7.746]], "Zr": [[9.794, 3.797, 2.087], [7.544, 8.366, 2.136], [2.818, 7.145, 2.717], [6.751, 0.498, 9.185], [1.626, 8.666, 8.094], [5.872, 5.201, 2.283], [1.963, 9.722, 0.761], [4.155, 5.929, 8.237], [4.656, 2.179, 4.051], [0.741, 2.875, 4.96]]}}, "run_times": ["melt and quench on the learned potential PET-MAD-S 1.6 (with VASP's single points, to correct its pressure), 6 runs (99 to 102 atoms): 3,304 to 4,461 s each on 4 vCPUs (Intel Xeon).", "r²SCAN+rVV10 relaxation in VASP, 6 runs (99 to 102 atoms): 214 to 658 s each on 16 vCPUs (AMD EPYC, Intel Xeon).", "r²SCAN response to a field in VASP, 4 runs (99 to 102 atoms): 805 to 1,023 s each on 16 vCPUs (AMD EPYC, Intel Xeon).", "r²SCAN+rVV10 force constants in VASP, 4 runs (99 to 102 atoms): 371 to 603 s each on 16 vCPUs (AMD EPYC).", "r²SCAN+rVV10 elastic constants in VASP, 6 runs (99 to 102 atoms): 714 to 2,378 s each on 16 vCPUs (AMD EPYC, Intel Xeon).", "HSE06 levels in VASP, 4 runs (99 to 102 atoms): 168 to 339 s each on 16 vCPUs (AMD EPYC, Intel Xeon).", "r²SCAN optical spectrum in VASP, 4 runs (99 to 102 atoms): 502 to 825 s each on 16 vCPUs (AMD EPYC)."]}